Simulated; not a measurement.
{"formula": "LuCoC2", "space_group": "Amm2", "property": "sound speeds, the Debye temperature, and rough estimates of the thermal conductivity", "method": {"name": "Christoffel's equation for sound, starting from the crystal as relaxed in r²SCAN+D4", "program": "dft", "run_in": "r²SCAN+D4", "by_quantity": ["Debye temperature, longitudinal speed of sound, transverse speed of sound: r²SCAN+D4, from the elastic constants"], "in_general": "The elastic constants, from strained cells in the ground state's own method, give the speeds and the Debye temperature. Cahill's model gives the conductivity of a glass, and Slack's formula a rough one for the crystal, with no scattering calculated and the anharmonicity guessed from Poisson's ratio. In our test on 51 measured crystals, with r²SCAN's elastic constants, Slack's was typically off by a factor of 2.6, either way. The ground state's own program gives the stresses. Our own scripts fit the elastic constants to them, and apply the published formulas."}, "values": {"longitudinal_sound_speed_of_a_polycrystal_in_km/s": 5.96, "shear_sound_speed_of_a_polycrystal_in_km/s": 3.4, "Debye_mean_of_the_sound_speeds_in_km/s": 3.73, "highest_sound_speed_in_any_direction_in_km/s": 7.03, "lowest_sound_speed_in_any_direction_in_km/s": 3.11, "acoustic_impedance_of_a_polycrystal_in_MRayl": 57.0, "Debye_temperature_from_the_elastic_constants_in_K": 497, "least_lattice_thermal_conductivity_at_300_K_by_Cahill's_model_in_W/(m_K)": 1.2, "lattice_thermal_conductivity_at_300_K_by_Slack's_formula_in_W/(m_K)": null}, "structure": {"cell": {"a": 3.419, "b": 4.436, "c": 5.9}, "sites": [["Lu", "2a", 0, 0, 0], ["Co", "2b", 0.5, 0, 0.3837], ["C", "4e", 0.5, 0.1551, 0.6931]], "relaxed_in": "r²SCAN+D4", "starting_structure": "a calculated one from the Materials Project"}, "notes_on_the_results": {"notes": ["Sound, from the elastic constants by the DFT code's r²SCAN+D4: in a polycrystal 5.96 km/s lengthwise and 3.40 in shear, from a bulk modulus of 192 GPa, a shear modulus of 110 GPa and a density of 9.57 g/cm³. Its acoustic impedance is 57.0 MRayl.", "The three waves' speeds in km/s are 5.03, 3.13 and 3.11 along a; 6.93, 4.00 and 3.13 along b; 6.27, 4.00 and 3.11 along c. Over all directions they range from 3.11 to 7.03.", "Debye temperature: 497 K, from a mean speed of 3.73 km/s, which is over the single crystal's directions and weights the slowest waves most.", "Cahill's model gives 1.20 W/(m K) at 300 K for the conductivity that its lattice would have as a glass, which is roughly the least that it could have.", "In r²SCAN+D4 it is a metal, whose electrons carry and scatter heat, so Slack's estimate is left out.", "A scan of these strained cells with the program dftd4 found no sharp step in D4."]}, "run_times": {"this_calculation": ["r²SCAN+D4 relaxation in a fixed cell for the elastic constants, 7 runs (4 atoms, 8,800 k-points): from 71 s (4 steps) to 3.8 min (5 steps) on 16 vCPUs, summing to 22 min.", "dftd4, D4 dispersion coefficients under strain (4 atoms): 1 s on 4 vCPUs (AMD EPYC).", "Together these used 5.8 vCPU-hours."]}}